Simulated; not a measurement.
{"formula": "NaBe4SbO7", "space_group": "P6_3mc", "property": "Seebeck coefficient against doping and temperature", "of": {"carriers": "holes"}, "method": {"name": "Boltzmann equation at a constant relaxation time, on r²SCAN's bands with spin–orbit coupling", "program": "The DFT code and BoltzTraP2 26.3.1", "known_error": "In our only tests with gaps over 1 eV in r²SCAN, on three oxides and TiCoSb, whose gaps reach 2.2 eV, it fell short of all 14 measured coefficients, typically by a third. Our checks add no k-points between the lines that a note describes, so a value can occasionally be off by several times what they show, above all where many bands cross near an edge, as in a supercell."}, "notes": ["Each mass is that of one parabolic band with as many holes and the same conductivity or Seebeck coefficient.", "The values without an axis are for grains of all orientations side by side.", "While one sign of carrier conducts, the coefficient depends on how the relaxation time changes with energy, and not on its length. The second set of values has scattering in proportion to the density of states, which in doped crystals missed measurements by more, nearly always falling short, and sometimes had the wrong sign.", "Doping only moves the Fermi level in the static crystal's bands, which is crude at 10²¹ per cm³. Phonon drag and polarons are left out, and whether the crystal can be so doped or so heated isn't calculated.", "The remaining notes are on the crystal's structure and ground state.", "The gap in r²SCAN is typically 20 to 30% too narrow, by our tests."], "caution": "Some of these results are doubtful; see the notes after them.", "structure": {"cell": {"a": 5.434, "c": 8.86}, "sites": [["Na", "2b", "1/3", "2/3", 0], ["Be", "2a", 0, 0, 0.0646], ["Be", "6c", 0.1657, 0.8343, 0.3125], ["Sb", "2b", "1/3", "2/3", 0.6254], ["O", "2a", 0, 0, 0.2504], ["O", "6c", 0.1614, 0.8386, 0.4972], ["O", "6c", 0.4954, 0.5046, 0.2544]], "relaxed_in": "r²SCAN", "starting_structure": "a measured one from the Crystallography Open Database"}, "values": {"net_doping_per_cm3": [1e+18, 1e+19, 1e+20, 1e+21], "seebeck_coefficient_microvolt_per_K": {"300 K": [770, 572, 375, 182], "600 K": [830, 631, 433, 235], "900 K": [863, 664, 466, 268]}, "seebeck_coefficient_with_scattering_by_density_of_states_microvolt_per_K": {"300 K": [651, 453, 260, 112], "600 K": [788, 590, 393, 212], "900 K": [850, 652, 454, 262]}, "seebeck_coefficient_by_axis_microvolt_per_K": {"a": {"300 K": [733, 535, 339, 154], "600 K": [836, 637, 440, 249], "900 K": [896, 698, 500, 305]}, "c": {"300 K": [792, 594, 395, 194], "600 K": [826, 628, 429, 228], "900 K": [845, 646, 448, 247]}}, "conductivity_over_relaxation_time_1e18_per_ohm_m_s": {"300 K": [0.006, 0.06, 0.6, 5.5], "600 K": [0.0047, 0.047, 0.47, 4.5], "900 K": [0.0042, 0.042, 0.42, 4.1]}, "conductivity_over_relaxation_time_by_axis_1e18_per_ohm_m_s": {"a": {"300 K": [0.0034, 0.034, 0.33, 2.6], "600 K": [0.0023, 0.023, 0.23, 2.1], "900 K": [0.0022, 0.022, 0.22, 2.2]}, "c": {"300 K": [0.011, 0.11, 1.1, 11], "600 K": [0.0096, 0.096, 0.95, 9.2], "900 K": [0.0081, 0.081, 0.8, 7.8]}}, "fermi_level_below_the_valence_band_top_eV": {"300 K": [-0.16, -0.1, -0.04, 0.03], "600 K": [-0.38, -0.27, -0.15, -0.02], "900 K": [-0.62, -0.44, -0.26, -0.08]}, "conductivity_mass_in_electron_masses": {"300 K": [4.7, 4.7, 4.7, 5.2], "600 K": [6.0, 6.0, 6.0, 6.3], "900 K": [6.8, 6.8, 6.8, 6.9]}, "seebeck_mass_in_electron_masses": {"300 K": [8.5, 8.5, 8.5, 8.2], "600 K": [6.7, 6.7, 6.7, 6.4], "900 K": [5.8, 5.8, 5.8, 5.6]}, "highest_power_factor_over_relaxation_time_1e10_W_per_m_K2_s": {"300 K": 18, "600 K": 25, "900 K": 29}, "doping_at_that_power_factor_per_cm3": {"300 K": 1e+21, "600 K": 1e+21, "900 K": 1e+21}, "seebeck_coefficient_at_that_power_factor_microvolt_per_K": {"300 K": 182, "600 K": 235, "900 K": 268}, "gap_of_these_bands_eV": 4.58}, "ground_state": {"method": "r²SCAN", "program": "dft", "energy_above_hull_meV_per_atom": 0, "magnetic_order": "none"}, "notes_on_the_results": {"notes": ["The bands have a gap of 4.58 eV, against a gap of 4.57 eV without spin–orbit coupling.", "Within 0.3 eV of their top, the valence bands have maxima at Γ (one valley), at M (3 valleys, 0.03 eV lower), at a point near k = (0.13, 0, 0) (one valley, 0.11 eV lower), at A (one valley, in one spin–orbit branch, 0.14 eV lower) and further off at other points. Here k is in the reciprocal axes of the conventional cell. Valleys with a barrier of under 15 meV between them count as one. Where the coupling parts the spins, a valley that is named for a point may lie beside it. Where two bands cross, the interpolation can make the crossing look like a valley.", "The sums count the calculated bands' states within 1.2 eV of the band edges, with BoltzTraP2's limit on the Fermi function's argument (fd._FD_XMAX) set to 60. For the second set, our script finds the mean squared velocity at each energy in bins of 0.005 meV, on up to eight randomly shifted k-meshes.", "BoltzTraP2 interpolated the bands from 99 k-points that symmetry leaves distinct, and misses further points near the edges by about 4 meV. The crystal's lattice planes lie up to 8.9 Å apart, so each k-point near a band edge was put on a line of 20 across the zone, at right angles to those planes. As a check, the sums were repeated with lines of half as many, and with a Fourier series that is smoother from one line to the next, each time with other random shifts. That changes the given tables of Seebeck coefficients and conductivities by 5% or less, with a coefficient's size taken as at least 86 μV/K and at most 500.", "The highest power factor is sought among the dopings of 10¹⁷ to 10²¹ per cm³ that give the coefficient the carriers' own sign, and leave the Fermi level within 0.5 eV of the gap. At 300, 600 and 900 K it is still rising at one of those limits."]}, "run_times": {"this_property": ["r²SCAN+SOC single point with band energies, 2 runs (26 atoms, 75 k-points): 16 s (bands at 24 k-points) and 23 s (bands at 41 k-points) on 16 vCPUs (AMD EPYC).", "r²SCAN+SOC single point with band energies (26 atoms, 75 k-points, bands at 72 k-points): 85 s on 16 vCPUs (Intel Xeon).", "BoltzTraP2, band interpolation and Boltzmann transport, 3 runs (26 atoms, 26 bands): from 62 s to 87 s (both of those: 99 irreducible k-points) on 4 vCPUs (AMD EPYC), summing to 3.7 min.", "BoltzTraP2, band interpolation and search for valleys (26 atoms, 26 bands, 33 irreducible k-points): 3 s on 4 vCPUs (AMD EPYC).", "Together these used 48 vCPU-minutes."]}}